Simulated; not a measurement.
{"formula": "Nb3Pb", "space_group": "Pm-3n", "property": "relaxed structure and ground state", "method": {"name": "BEEF-vdW", "program": "VASP 6.6.1", "in_general": "The crystal is relaxed with density functional theory in VASP, a plane-wave PAW code, using BEEF-vdW, a nonlocal van der Waals functional that was trained on molecules, solids and surfaces, with spin. DFT starts from a learned potential's guess (PET-MAD or PET-OMat) where that lies near the starting structure, and from the starting structure too where the guess goes far. A few collinear magnetic orders are tried wherever a moment survives, and the relaxation keeps the starting symmetry unless such an order lowers it. All this is at 0 K, for perfectly ordered crystals, without zero-point energy, spin–orbit coupling or a Hubbard U. VASP gives the energies, forces and stresses, and our own optimiser moves the atoms and the cell, with the stress corrected for the finite cutoff."}, "values": {"volume_Å3_per_atom": 19.5, "density_g_per_cm3": 10.35, "formation_energy_eV_per_atom": 0.156, "band_gap_eV": 0.0, "magnetic_order": "none"}, "structure": {"cell": {"a": 5.383}, "sites": [["Nb", "6c", 0.25, 0, 0.5], ["Pb", "2a", 0, 0, 0]], "relaxed_in": "BEEF-vdW", "starting_structure": "a measured one from the Crystallography Open Database", "before_relaxation": {"space_group": "Pm-3n", "cell": {"a": 5.27}, "sites": [["Nb", "6c", 0.25, 0, 0.5], ["Pb", "2a", 0, 0, 0]]}}, "measured": ["Measured at an unlisted temperature: a = 5.270 Å (Monatshefte für Chemie 94, 473, 1963; COD 1523834). The relaxed volume is 6.6% larger."], "notes_on_the_results": {"notes": ["Relaxed Nb₃Pb: space group Pm-3n, 8 atoms in the primitive cell, 19.50 Å³ per atom, 10.35 g/cm³", "Neighbours: Nb has 10 Nb (2 at 2.69 and 8 at 3.30 Å) and 4 Pb at 3.01 Å. Pb has 12 Nb at 3.01 Å [icosahedron].", "Formation energy: 0.156 eV per atom, from bcc Nb (space group Im-3m) and fcc Pb (space group Fm-3m).", "Magnetism: no moments. No lower state came from starting with parallel or opposed spins.", "Band gap (BEEF-vdW): none, so it is a metal. The density of states at the Fermi level, averaged over about 0.1 eV, is 1.80 per eV per atom."]}, "run_times": {"this_calculation": ["VASP, BEEF-vdW single point, 6 runs (8 atoms): from 70 s to 2.4 min (both of those: 256 k-points, spin-polarised, light settings) on 16 vCPUs, summing to 10 min.", "VASP, BEEF-vdW single point, 3 runs (16 atoms, 128 k-points, spin-polarised, light settings): 4.0 to 6.0 min each on 32 vCPUs, summing to 15 min.", "The learned potential PET-OMat, finite-difference Hessian to precondition DFT's relaxation (8 atoms): 11 s on 4 vCPUs (AMD EPYC).", "VASP, BEEF-vdW relaxation (8 atoms, 128 k-points, 3 steps): 2.8 min on 16 vCPUs (AMD EPYC).", "VASP, BEEF-vdW single point with band energies (8 atoms, 250 k-points, bands at 48 k-points): 6.5 min on 16 vCPUs (AMD EPYC).", "Together these used 13 vCPU-hours."]}}